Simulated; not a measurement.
{"formula": "AgAu2Zn5", "space_group": "I4/mmm", "property": "relaxed structure and formation energy", "method": {"name": "r²SCAN", "program": "dft", "known_error": "On alloys and other crystals with few anions or none in our tests, it missed measured formation enthalpies by 0.05 eV per atom and volumes by 1.5% on average. Its competing phases and elements may have used any of our builds. Put on one zero, their energies agreed within 0.13 meV per atom in nine of ten, but about one magnetic run in fifty ended in another state."}, "notes": ["The values with spin–orbit coupling rest on a further run, with no atom moved. All the others leave it out.", "The hull is built from a list of measured and predicted phases of these elements, in the same method. Most of those were relaxed by a learned potential and then loosely by DFT, which in a few left the potential's cell as it was.", "In our tests the cohesive energies of 22 transition metals missed by 0.4 eV per atom on average, and a compound carries its elements' errors in proportion.", "The states at the Fermi level are averaged over about 0.1 eV.", "A label such as Zn1 counts that element's sites, in the structure's order.", "The formation energy is relative to fcc Ag, fcc Au and hcp Zn.", "Our list of phases has no other structure of this formula, so none was compared."], "caution": "Some of these results are doubtful; see the notes after them.", "values": {"formation_energy_eV_per_atom": -0.113, "energy_above_hull_meV_per_atom": 56, "cohesive_energy_eV_per_atom": 2.25, "band_gap_eV": 0.0, "states_at_fermi_level_per_eV_per_atom": 0.23, "unenhanced_sommerfeld_coefficient_mJ_per_K2_per_mol_of_atoms": 0.53, "density_g_per_cm3": 11.26, "volume_Å3_per_atom": 15.28, "magnetic_order": "none", "formation_energy_with_spin_orbit_eV_per_atom": -0.119, "band_gap_with_spin_orbit_eV": 0.0, "states_at_fermi_level_with_spin_orbit_per_eV_per_atom": 0.23, "dimensions_of_bonding": 3, "is_polar": false, "nearest_neighbours_Å": {"Au–Zn": 2.68, "Ag–Zn": 2.71, "Zn–Zn": 2.71}, "neighbours": {"Ag": "8 Zn at 2.71 Å and 2 Au at 2.98 Å", "Au": "9 Zn (4 at 2.68, 4 at 2.76 and 1 at 2.84 Å) and 1 Ag at 2.98 Å", "Zn1": "8 Zn at 2.71 Å and 2 Au at 2.84 Å", "Zn2": "4 Au (2 at 2.68 and 2 at 2.76 Å), 2 Ag at 2.71 Å and 4 Zn (2 at 2.71, 1 at 2.88 and 1 at 2.93 Å)"}, "shortest_distances_of_other_pairs_Å": {"Au–Au": 3.25}, "lowest_mixture_of_other_formulas": [{"formula": "AuZn3", "space_group": "Pm-3n", "share_of_atoms": 0.5, "formation_energy_eV_per_atom": -0.18, "structure_is_from": "the Materials Project"}, {"formula": "AgAuZn2", "space_group": "Fm-3m", "share_of_atoms": 0.5, "formation_energy_eV_per_atom": -0.158, "structure_is_from": "the Materials Project"}], "energy_above_that_mixture_meV_per_atom": 56}, "structure": {"cell": {"a": 4.585, "c": 11.627}, "sites": [["Ag", "2a", 0, 0, 0], ["Au", "4e", 0, 0, 0.2561], ["Zn", "2b", 0, 0, 0.5], ["Zn", "8g", 0, 0.5, 0.124]], "relaxed_in": "r²SCAN", "before_relaxation": {"source": "a calculated one from the Alexandria database", "space_group": "I4/mmm", "cell": {"a": 4.236, "c": 14.258}, "sites": [["Ag", "2a", 0, 0, 0], ["Au", "4e", 0, 0, 0.2466], ["Zn", "2b", 0, 0, 0.5], ["Zn", "8g", 0, 0.5, 0.124]]}}, "notes_on_the_results": {"notes": ["DFT reaches this structure both by itself and after a learned potential has taken the relaxation's first steps. No distortion of lower symmetry was looked for, except any that an order of spins or orbitals brings, so the crystal may be unstable against one.", "In a separate calculation of its elastic constants at 0 K, a strain lowered the structure's energy, so it came out mechanically unstable. These values are for it undistorted.", "The crystal's relaxation moved far from the starting structure.", "No lower state came from starting with parallel spins."]}, "run_times": {"relaxation_and_ground_state": ["The learned potential PET-MAD, first guess at the structure, which DFT may not use (8 atoms): 9 s on 4 vCPUs (AMD EPYC).", "r²SCAN single point, 10 runs (8 atoms): from 5 s (75 k-points, spin-polarised) to 12 s (864 k-points) on 4 vCPUs (AMD EPYC), summing to 74 s.", "r²SCAN relaxation, 4 runs (8 atoms): from 7 s (147 k-points, 2 steps) to 20 s (288 k-points, 10 steps) on 4 vCPUs (AMD EPYC), summing to 53 s.", "r²SCAN relaxation (8 atoms, 800 k-points, 7 steps): 13 s on 16 vCPUs (AMD EPYC).", "r²SCAN single point with band energies (8 atoms, 400 k-points, bands at 153 k-points): 17 s on 4 vCPUs (AMD EPYC).", "r²SCAN single point with density of states (8 atoms, 147 k-points, 1,176-point k-mesh for the density of states): 11 s on 4 vCPUs (AMD EPYC).", "r²SCAN+SOC single point with density of states (8 atoms, 147 k-points, 1,176-point k-mesh for the density of states): 18 s on 16 vCPUs (AMD EPYC).", "Together these used 19 vCPU-minutes."]}}